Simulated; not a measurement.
{"film": "amorphous In–Ga oxide (In:Ga = 1:1)", "defect": "a proton", "series": "Protons in whole cells of amorphous In–Ga–Zn oxides, from film to film", "method": "Plane-wave PAW DFT in our DFT code, at the one k-point (¼, ¼, ¼) and at the film's own fixed lattice. r²SCAN found the structures, with the middle of a smooth cutoff at 330 eV in the searches and then at 540 eV. HSE06, DD-PBE0 and HISS are single points at those structures, at 510 eV. DD-PBE0 has 1/ε∞ = 0.275 of exact exchange, by the film's calculated ε∞, and HISS is a double range-separated hybrid. An even number of electrons was relaxed without spin, and then tested for a lower magnetic state in r²SCAN, but not in the hybrids. \"HSE06, relaxed\" has each structure converged again in HSE06. The search alone was at the k-point (½, ½, ½). A site is named by the metals about its O in the perfect film. The proton was relaxed from three starts on every O, and from more on the lower ones, with no anneal of the film. The hydride was relaxed in holes throughout the cell, and again about the lowest. A minimum or a hop wasn't kept if its atoms that move over 0.5 Å are 20 or more, and form a chain across the cell, and so join their own images. A glass can relax for good when it's disturbed. So at low or limiting minima the defect was undone and the film relaxed, and any gain of over 0.05 eV was added back there, and at each minimum that is nearer to that film than to the first. That test can miss a gain, so a low site may still owe some of its depth to one. It can also find a gain that a form hadn't taken, which puts that form too high. At −1, H was also searched throughout the cell as a hydroxyl beside two electrons that metals trap, mostly by drawing two metals together as the O between them made way. That search was at (¼, ¼, ¼), and passed over any form whose undoing left the glass itself lower. Each such form has its own correction for images. It had no hops, so how fast it arises is unknown. Hops between those minima were then tried in rounds, the likeliest to carry the flow first, by nudged elastic bands or from guessed saddles, and each saddle was converged and relaxed down both sides. It gets the lesser of their gains, and lies no lower than either. A converged elastic band also joins its own ends, at its top, and a low one that failed to was run longer, with twice the images. A band can step over a narrow saddle or a gain, or pass through a minimum or a hop that spans the cell, and so may join its ends too low. The search paired only minima whose O lie within 3.5 Å in the perfect film, and tried at most two hops between two O. But the film can shift two O together, so a last stage also allowed pairs whose O lie further apart, and any hop that was guessed to be low. It tried those that were likely to lower the way across, in up to six rounds. The long-range barrier is the top of the lowest way that was found from a site to its own periodic image, over the cell's lowest site, without the zero-point energy. The diffusivity D is that of one defect in equilibrium on the whole periodic network, as the mean of three axes. The search aims at the lowest way in any direction, so D is often that of one channel, which repeats from cell to cell. Rates are from harmonic transition-state theory with quantum modes and no thermal expansion, times Skodje and Truhlar's tunnelling factor for a parabolic barrier. A prefactor is one saddle's rate divided by exp(−barrier/kT), so it includes the zero-point energy, which the barrier leaves out. Every method's rate has r²SCAN's prefactor, in which any other mode within 15 cm⁻¹ of zero counts as 15. The modes are the whole cell's, at the search's settings. A site's share of the time includes its vibrations' free energy, and a rate from the lowest site counts only for that site's share. Only the sites and saddles that matter most were converged at 540 eV, and have their own hybrids and modes. The rest keep the search's energies, moved as those moved on average, though a hybrid can reorder them by a few tenths of an eV. A linear fit of ours, of the hybrids' energies to interatomic distances, then picked any further minima of charge +1 that a hybrid might put under the lowest, and up to three of those were converged too. One was passed over if it lay in another relaxed film, or if its own or a neighbour's undoing showed a gain in r²SCAN, or by that fit one of over half its depth in a hybrid. No value is the fit's. It also picked saddles to converge, where their assumed heights made a hybrid's way across seem too low or too high. A step's free energy is never taken as lower than that of either end. Where unconverged minima more than halved D in that way, the weightiest were converged too. A missed hop would make D too low, and a missed deeper site too high. A real film also has rarer and deeper sites than one cell, and other defects that trap, so fewer defects should move more slowly there. A formation energy has the Fermi level at the same method's conduction edge, with the atoms at rest, counts O from ½O₂ and H from ½H₂, and has Kumagai and Oba's correction for a charge's images, as the mean over the cell's converged structures at that charge. The level is the Fermi level at which the lowest forms that were found at the two charges tie, wherever they lie in the cell. It's counted from that edge, so one in the gap is negative. D at the edge is for the Fermi level at the conduction edge, if the proton freely becomes the cell's lowest hydride or, where that was searched, its lowest hydroxyl beside two trapped electrons, which are assumed not to move. It counts H's own three modes in each. A hydride can in fact hop, which may raise it by several decades where the (+1/−1) level is in the gap, while a lower form at −1 would lower it. In, Ga and Zn count as bonded to O within 2.65, 2.35 and 2.5 Å, and to H within 2.45, 2.2 and 2.25. A bond to O is broken or made if it passes that by 0.15 Å on both sides.", "film's_making": "The film is modelled by 8 cubic, periodic and stoichiometric cells of 180 atoms, with no surface and no hydrogen of their own. A learned potential cooled each from a melt, at 10 K/ps from 1,900 to 700 K, at no pressure. r²SCAN relaxed the cells to zero pressure, though a cube keeps a shear stress of about 1 GPa, and aged them: it put a vacancy (neutral, and +2) or a proton at each O, or a hydride beside each metal atom, relaxed, undid that and relaxed again, and kept any form that was over 0.04 eV lower with no O–O or metal–metal bond. A wider search can still find lower ones. A sputtered or ALD film isn't made so, and its structure may differ.", "known_errors": "In six cells of different compositions, r²SCAN's search went on with more starts at every O and about 70% more hops, but within its limits on which minima it pairs. That moved the barrier by at most 0.04 eV (3%), and D at 300 °C by at most 0.4 of a decade. An anneal by a learned potential, of 32 ps at up to 900 K, then led to a deeper site in two, by 0.12 and 0.18 eV (9 and 15% of the barrier, and about a decade in D), or in all six, by up to 0.5, if changes that span the cell count. In 14 cells the lowest site and the two weightiest saddles were converged again in a cell eight times as large, in r²SCAN at the lower cutoff and with no new search. The heights of 27 saddles moved by 0.12 eV (root mean square; 9% of the mean barrier), and by up to 0.3, while 1 didn't converge. None of those cells was of lowered density. Some of a site's depth in a hybrid may be a gain of the film's that r²SCAN lacks. The remaining tests were of single hops in such films. At the full cutoff and with opposite finite differences, 12 hops' r²SCAN prefactors moved by 0.08 of a decade (root mean square; 20%), but the harmonic approximation itself wasn't tested. At the same structures, 31 r²SCAN barriers differed in VASP by 0.05 eV (root mean square; 6%). Against the RPA at the same structures, 36 barriers of defects with H were on average 12% lower in r²SCAN, and 7 to 8% in HSE06 and DD-PBE0, while HISS's scattered by 12%. For 24 of bare vacancies, the root mean square difference was 5% in HSE06 and DD-PBE0, 10% in r²SCAN and 14% in HISS.", "lab_check": "For H⁺ in crystalline In₂O₃, HSE06's diffusivity at 450 °C was 6 times the measured one, within our bar of 30 times, but its activation energy was 44% (0.21 eV) too high, which misses our bar of 25%. In amorphous InGaZnO₄, HSE06's diffusivity (a geometric mean of eight cells) was off from four measured ones by a factor of 12 (from the logarithms' root mean square), within the bar of 30, being about 12 times too low at 100 °C and 19 times too high at 400. Its activation energy was 54% (0.44 eV) over the slope through those four, which misses the bar of 25%, and the other methods' were 46 to 68% over. The search was widened after the first comparison, in which HSE06 had a factor of 14 and 61%. The four are from one study, by way of a later paper's figure, of films rich in H whose ratio we took to be 1:1:1, and don't lie on one line: deuterium's slope up to 200 °C is 0.89 eV, and H's from 300 °C is 1.29. In crystalline ZnO, where we set no bar as measured slopes disagree, HSE06's diffusivity at 300 °C was about 85 times two measured ones, which traps may lower. Models of films' anneals and transistors' drift that were built on like calculations have missed their tests against measurements.", "cell": {"name": "cell 4", "atoms": "In36 Ga36 O108", "side_Å": 13.31, "film's_density_g/cm³": 6.02, "defects_per_cm³": "4e+20"}, "search": "480 relaxations and 369 tried hops (9 of them in the last stage) gave 306 minima and 305 saddles that were kept. Of those, 5 sites and 12 tops were converged at 540 eV and kept, which in r²SCAN at 300 °C have 99% of the defect's time and 49% of the resistance. The main ones are given.", "lowest_sites": [{"site": "O 82 (In2)", "hydrogen": [{"nearest_O_Å": 0.982, "next_O_Å": 1.77, "between_those_O_Å": 2.74, "nearest_O's_metals": "In at 2.07 Å (4 O), In at 2.18 Å (5 O)", "Bader_charge_e": 0.61}], "film's_change": {"furthest_move": "In by 0.25 Å"}, "over_the_lowest_eV": {"r²SCAN": 0.0, "HSE06": 0.0, "DD-PBE0": 0.0, "HISS": 0.0, "HSE06, relaxed": 0.0}, "share_of_the_defect's_time_in_r²SCAN": {"100 °C": "96%", "400 °C": "63%"}}, {"site": "O 82 (In2)", "hydrogen": [{"nearest_O_Å": 0.97, "next_O_Å": 2.15, "between_those_O_Å": 2.98, "nearest_O's_metals": "In at 2.07 Å (4 O), In at 2.18 Å (5 O)", "Bader_charge_e": 0.58}], "film's_change": {"furthest_move": "In by 0.25 Å"}, "over_the_lowest_eV": {"r²SCAN": 0.17, "HSE06": 0.17, "DD-PBE0": 0.17, "HISS": 0.17, "HSE06, relaxed": 0.18}, "share_of_the_defect's_time_in_r²SCAN": {"100 °C": "1%", "400 °C": "8%"}}], "lowest_way_across_in_r²SCAN": {"steps": 27, "sites": "O 141 (In2Ga), O 146 (InGa2), O 130 (In2Ga), O 179 (InGa2), O 175 (In2Ga), O 89 (InGa2), O 106 (In3Ga), O 72 (Ga2), O 99 (In2Ga), O 133 (In2Ga), O 127 (Ga3), O 128 (InGa2), O 76 (InGa2), O 138 (InGa2), O 145 (In3), O 141 (In2Ga)"}, "limiting_steps": [{"step": "the proton moves to another O", "top": "a saddle", "sites": ["In3", "In2Ga"], "H_moves_Å": 1.8, "film's_change": {"furthest_move": "O by 0.53 Å", "move_over_0.5_Å": "1 O", "bonds_broken": "1 In–O and 1 Ga–O"}, "hydrogen": [{"nearest_O_Å": 1.194, "next_O_Å": 1.29, "between_those_O_Å": 2.48, "nearest_O's_metals": "In at 2.13 Å (5 O), In at 2.21 Å (6 O), In at 2.22 Å (5 O)", "Bader_charge_e": 0.61}], "atoms_within_3.5_Å_of_the_moving_H_xyz": "H 0.00 0.00 0.00; O 0.99 -0.12 0.66; O -1.15 0.13 -0.57; Ga -0.39 0.99 -2.05; In -0.43 -1.08 2.05; O 1.25 0.32 -2.49; In 2.09 1.68 0.91; O -1.96 0.66 2.02; In 2.28 -1.91 0.42; In -2.26 2.04 0.26; O 0.23 2.87 1.12; O -0.97 2.64 -1.40; O 0.57 -2.83 1.34; O -2.24 -1.95 1.16; O 1.42 -2.55 -1.36; In -2.85 -1.38 -0.92; O 1.90 2.49 -1.10", "imaginary_wavenumber_cm⁻¹": 958, "over_the_lowest_site_eV": {"r²SCAN": 1.43, "HSE06": 1.5, "DD-PBE0": 1.53, "HISS": 1.67, "HSE06, relaxed": 1.5}, "prefactor_from_r²SCAN's_lowest_site_THz": {"100 °C": 3600.0, "200 °C": 1200.0, "300 °C": 660.0, "400 °C": 430.0}, "share_of_the_network's_resistance_in_r²SCAN": {"100 °C": "23%", "400 °C": "16%"}}, {"step": "the proton moves to another O", "top": "a saddle", "sites": ["In2Ga", "Ga3"], "H_moves_Å": 1.38, "film's_change": {"furthest_move": "In by 0.98 Å", "move_over_0.5_Å": "1 In", "bonds_broken": "1 In–O and 1 Ga–O", "bonds_made": "1 In–O"}, "hydrogen": [{"nearest_O_Å": 1.181, "next_O_Å": 1.27, "between_those_O_Å": 2.42, "nearest_O's_metals": "Ga at 1.85 Å (4 O), Ga at 1.87 Å (4 O)", "Bader_charge_e": 0.61}], "atoms_within_3.5_Å_of_the_moving_H_xyz": "H 0.00 0.00 0.00; O -0.30 -0.65 0.94; O 0.47 0.94 -0.71; Ga 1.39 1.35 0.87; Ga -1.87 0.03 1.64; Ga 0.11 -2.45 0.64; In -1.06 0.99 -2.27; O 2.67 0.01 0.98; O -2.87 0.05 0.07; O 0.57 1.64 2.48; O -1.10 -2.79 -0.71; O 1.67 -2.72 -0.28; O -1.64 -0.82 -2.84; In -2.73 -1.61 -1.30", "imaginary_wavenumber_cm⁻¹": 706, "over_the_lowest_site_eV": {"r²SCAN": 1.34, "HSE06": 1.34, "DD-PBE0": 1.35, "HISS": 1.38, "HSE06, relaxed": 1.32}, "prefactor_from_r²SCAN's_lowest_site_THz": {"100 °C": 1000.0, "200 °C": 530.0, "300 °C": 350.0, "400 °C": 260.0}, "share_of_the_network's_resistance_in_r²SCAN": {"100 °C": "15%", "400 °C": "6%"}}, {"step": "the proton moves to another O", "top": "a saddle", "sites": ["In3", "In2Ga"], "H_moves_Å": 1.89, "film's_change": {"furthest_move": "In by 0.49 Å", "bonds_made": "1 In–O"}, "hydrogen": [{"nearest_O_Å": 1.189, "next_O_Å": 1.3, "between_those_O_Å": 2.48, "nearest_O's_metals": "In at 2.05 Å (4 O), In at 2.18 Å (5 O), In at 2.53 Å (5 O)", "Bader_charge_e": 0.6}], "atoms_within_3.5_Å_of_the_moving_H_xyz": "H 0.00 0.00 0.00; O 0.93 -0.72 0.13; O -1.17 0.58 -0.04; In 0.23 -1.01 2.04; Ga -1.40 0.38 -1.83; O -1.42 -2.02 1.28; O -0.85 -1.32 -2.44; O -1.18 0.39 2.64; O 2.37 1.81 -0.01; In 3.03 -0.12 0.14; O -0.18 1.50 -2.65; In 1.14 -1.98 -2.05; O 2.23 -0.18 -2.11; In -1.87 2.20 1.27; In 1.71 2.13 -1.97", "imaginary_wavenumber_cm⁻¹": 940, "over_the_lowest_site_eV": {"r²SCAN": 1.36, "HSE06": 1.41, "DD-PBE0": 1.43, "HISS": 1.55, "HSE06, relaxed": 1.4}, "prefactor_from_r²SCAN's_lowest_site_THz": {"100 °C": 2400.0, "200 °C": 880.0, "300 °C": 490.0, "400 °C": 330.0}, "share_of_the_network's_resistance_in_r²SCAN": {"100 °C": "11%", "400 °C": "4%"}, "sets_the_barrier_in": ["r²SCAN", "HSE06, relaxed"]}, {"step": "the proton moves to another O", "top": "a saddle", "sites": ["In3", "Ga3"], "H_moves_Å": 1.84, "film's_change": {"furthest_move": "O by 1.17 Å", "move_over_0.5_Å": "3 O and 1 In", "bonds_broken": "1 In–O and 1 Ga–O", "bonds_made": "1 In–O and 1 Ga–O"}, "hydrogen": [{"nearest_O_Å": 1.189, "next_O_Å": 1.29, "between_those_O_Å": 2.48, "nearest_O's_metals": "In at 2.17 Å (5 O), In at 2.22 Å (6 O), In at 2.25 Å (6 O)", "Bader_charge_e": 0.61}], "atoms_within_3.5_Å_of_the_moving_H_xyz": "H 0.00 0.00 0.00; O -0.79 -0.88 0.10; O 0.95 0.88 -0.03; Ga 2.04 -0.28 -0.92; O -1.03 1.73 1.50; Ga 0.13 2.53 0.19; O 0.87 -0.40 -2.36; O 2.21 -1.42 0.55; In -2.49 0.24 1.00; In 0.47 -2.35 1.25; O -0.89 2.50 -1.43; In -0.76 0.86 -2.85; In -2.02 -2.14 -1.17; In -0.10 0.57 3.43", "imaginary_wavenumber_cm⁻¹": 863, "over_the_lowest_site_eV": {"r²SCAN": 1.44, "HSE06": 1.4, "DD-PBE0": 1.41, "HISS": 1.46, "HSE06, relaxed": 1.41}, "prefactor_from_r²SCAN's_lowest_site_THz": {"100 °C": 100.0, "200 °C": 45.0, "300 °C": 26.0, "400 °C": 19.0}, "share_of_the_network's_resistance_in_r²SCAN": {"100 °C": "1%", "400 °C": "2%"}, "sets_the_barrier_in": ["HSE06", "DD-PBE0", "HISS"]}], "long-range_barrier_eV": {"r²SCAN": 1.36, "HSE06": 1.4, "DD-PBE0": 1.41, "HISS": 1.46, "HSE06, relaxed": 1.4}, "its_range_across_methods": {"eV": 0.1, "percent_of_their_mean": 7}, "that_barrier_plus_the_lowest_site's_formation_energy_eV": {"r²SCAN": 0.01, "HSE06": 0.23, "DD-PBE0": 0.63, "HISS": 0.62, "HSE06, relaxed": 0.26}, "level_(+1/−1)_between_the_lowest_forms,_with_H⁻_alone_at_−1,_from_the_conduction_edge_eV": {"r²SCAN": 1.0, "HSE06": 0.87, "DD-PBE0": 0.48, "HISS": 0.57, "HSE06, relaxed": 0.84}, "that_level_with_the_lower_of_H⁻_and_a_hydroxyl_beside_two_trapped_electrons_eV": {"r²SCAN": 0.44, "HSE06": 0.28, "DD-PBE0": -0.1, "HISS": 0.01, "HSE06, relaxed": 0.25}, "methods_agree_on_that_one's_sign": false, "diffusivity": {"100 °C": {"log10_of_D_in_cm²/s": {"r²SCAN": -17.7, "HSE06": -18.0, "DD-PBE0": -18.3, "HISS": -19.5, "HSE06, relaxed": -17.9}, "range_in_decades": 1.7, "log10_of_D_at_the_edge": {"r²SCAN": -17.7, "HSE06": -18.0, "DD-PBE0": -21.1, "HISS": -19.6, "HSE06, relaxed": -17.9}, "proton's_over_deuteron's_in_r²SCAN": 3.3}, "200 °C": {"log10_of_D_in_cm²/s": {"r²SCAN": -14.3, "HSE06": -14.4, "DD-PBE0": -14.6, "HISS": -15.6, "HSE06, relaxed": -14.4}, "range_in_decades": 1.3, "log10_of_D_at_the_edge": {"r²SCAN": -14.3, "HSE06": -14.4, "DD-PBE0": -16.9, "HISS": -15.8, "HSE06, relaxed": -14.4}, "proton's_over_deuteron's_in_r²SCAN": 2.4}, "300 °C": {"log10_of_D_in_cm²/s": {"r²SCAN": -12.1, "HSE06": -12.2, "DD-PBE0": -12.3, "HISS": -13.1, "HSE06, relaxed": -12.1}, "range_in_decades": 1.0, "log10_of_D_at_the_edge": {"r²SCAN": -12.1, "HSE06": -12.2, "HSE06, relaxed": -12.1}, "proton's_over_deuteron's_in_r²SCAN": 1.9}, "400 °C": {"log10_of_D_in_cm²/s": {"r²SCAN": -10.6, "HSE06": -10.6, "DD-PBE0": -10.7, "HISS": -11.4, "HSE06, relaxed": -10.6}, "range_in_decades": 0.8, "log10_of_D_at_the_edge": {"r²SCAN": -10.6, "HSE06": -10.6, "DD-PBE0": -12.1, "HISS": -11.5, "HSE06, relaxed": -10.6}, "proton's_over_deuteron's_in_r²SCAN": 1.7}}, "Arrhenius_fit_of_D": {"activation_energy_eV": {"r²SCAN": 1.19, "HSE06": 1.22, "DD-PBE0": 1.25, "HISS": 1.34, "HSE06, relaxed": 1.21}, "log10_of_D0_in_cm²/s": {"r²SCAN": -1.7, "HSE06": -1.4, "DD-PBE0": -1.4, "HISS": -1.4, "HSE06, relaxed": -1.5}}, "notes": ["The defect was undone at 47 minima of charge +1, and the film gained under 0.05 eV at each.", "At 1 of the converged sites and tops the run in relaxed HSE06 failed or moved away, so the HSE06 single point stands in, plus the others' mean change on relaxing."], "run_times": ["rough r²SCAN relaxations of a search, in our DFT code, 8 runs (180 atoms): 45 to 49 s each on 8 vCPUs (AMD EPYC, Intel Xeon).", "rough r²SCAN searches for saddles, from guesses or nudged elastic bands, with their descents, in our DFT code, 120 runs (181 atoms): 33 to 115 s each on one H200.", "rough r²SCAN relaxations of a search, in our DFT code, 45 runs (180 atoms): 7 to 16 s each on one H200.", "rough r²SCAN searches for saddles, from guesses or nudged elastic bands, with their descents, in our DFT code, 9 runs (181 atoms): 149 to 560 s each on 8 vCPUs (AMD EPYC, Intel Xeon).", "r²SCAN relaxation and single point, in our DFT code, 5 runs (181 atoms): 13 to 23 s each on one H200.", "single points in HSE06, DD-PBE0, HISS, with the search for lower states, in our DFT code, 15 runs (181 atoms): 38 to 62 s each on one H200.", "HSE06 relaxation and single point, in our DFT code, 5 runs (181 atoms): 23 to 26 s each on one H200.", "the whole cell's rough r²SCAN force constants, by finite differences, in our DFT code, 15 runs (181 atoms): 128 to 170 s each on one H200.", "r²SCAN saddle search and single point, in our DFT code, 10 runs (181 atoms): 14 to 19 s each on one H200.", "HSE06 saddle search and single point, in our DFT code, 10 runs (181 atoms): 30 to 61 s each on one H200.", "the molecule H₂ in each method, in our DFT code (2 atoms): 149 s on 8 vCPUs (AMD EPYC).", "r²SCAN saddle search and single point, in our DFT code, 2 runs (181 atoms): 640 to 697 s each on 8 vCPUs (Intel Xeon).", "single points in HSE06, DD-PBE0, HISS, with the search for lower states, in our DFT code, 2 runs (181 atoms): 39 to 44 s each on one H100.", "HSE06 saddle search and single point, in our DFT code, 2 runs (181 atoms): 34 s each on one H100.", "the whole cell's rough r²SCAN force constants, by finite differences, in our DFT code, 2 runs (181 atoms): 144 to 156 s each on one H100."]}